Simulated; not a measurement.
{"material": "amorphous SiO₂/largely crystalline HfO₂ with an oxide layer of 75% Al and 25% La", "family": "dipole layers between amorphous silica and largely crystalline hafnia", "design": {"dopant": "Al", "codopant": "La", "share": 25}, "added_cations_1e14_per_cm2": {"Al": 5.44, "La": 1.81}, "method": "Learned potentials made this structure. NEP89 quenched the two films, and PET-MAD relaxed them, and then, with every mass set to 25 u, melted the middle of the stack at 5000 K, held it at 3200 K for 4.5 ps, cooled it to 1400 K in 9 ps and then to 100 K, and relaxed it. r²SCAN at 500 eV (PAW, Γ point, dipole correction) then relaxed it for up to 12 steps, towards 0.12 eV/Å. Atoms tagged 0 stayed where the potentials put them, and those tagged 2 moved as one body. The undoped stacks' and crystalline oxides' values were calculated beforehand in the DFT code, with the same PAW files. A threshold shift is the vacuum step of a blank, which is the same stack with a layer of HfO₂, less this stack's.", "check_against_measurements": "This method missed its check: for six elements, differences between mean shifts were 0.32 V off, where 0.25 was allowed and predicting no change gives 0.44. That supports a large change's direction, and not its size. The other quantities are unchecked. Measured with Al alone, in other stacks: +40 mV for each 10¹⁴/cm² (Suarez-Segovia et al., IEEE Electron Device Letters), and +0.12 V for 0.56 nm of its oxide (Zheng et al., IEEE Transactions on Electron Devices, 2022).", "limits": "There is no silicon channel, gate metal or fixed charge, and the layer was put at the interface by hand. The potentials have no explicit long-range electrostatics. PET-MAD's energies favour large dipoles more than r²SCAN's do, so it probably exaggerates differences between layers. The slab's free faces can set its gap. The melt's height is fixed by an assumed volume for each oxide, which the added thickness mostly repeats.", "note": "This is one small glass. Its step scatters from glass to glass by 0.6 to 1.2 V, depending on the layer, so only the mean of many is a prediction. A state's shares are as the DFT code divides it among the atoms, and another division would give other shares.", "zero_of_the_shifts": "The blank only adds HfO₂ to HfO₂, which should shift nothing, yet its vacuum step lies 0.26 ± 0.05 V from that of the stack with no layer, for an unknown cause. So the zero of these shifts is unsure by about that much, and those from the blank were mostly more negative than the measured ones. This layer's mean shift is negative from the blank and positive from the stack with no layer, so the calculation doesn't show which way it moves a threshold.", "threshold_shift_of_all_cells_V": {"mean": -0.22, "standard_error": 0.081, "cells": 126, "mean_from_the_stack_with_no_layer": 0.052}, "r2SCAN": {"vacuum_step_hafnia_less_silica_eV": -1.188, "slab_gap_eV": 4.341, "highest_filled_state_shares": {"Si": 0.01, "O": 0.94, "Hf": 0.03, "Al": 0.01, "La": 0.01}, "lowest_empty_state_shares": {"Si": 0.0, "O": 0.39, "Hf": 0.61, "Al": 0.0, "La": 0.0}, "threshold_shift_V": -0.208, "largest_force_left_eV_per_angstrom": 0.055, "dopants": {"Al": {"effective_coordination_number": 4.33, "oxygen_bond_angstrom": 1.814, "share_of_its_oxygens_on_Si": 0.04, "share_of_its_oxygens_on_Hf": 0.91}, "La": {"effective_coordination_number": 4.99, "oxygen_bond_angstrom": 2.411, "share_of_its_oxygens_on_Si": 0.33, "share_of_its_oxygens_on_Hf": 0.58}}, "Si_O_Si_bridges": 45, "oxygens_on_one_Si": 6, "O_O_bonds": 0}, "structure_from_the_learned_potentials": {"cell_angstrom": [10.5, 10.5, 29.0], "elements": "Si O O Si O O O O O O O O O O Si O O O O Si O Si O Si O O O Si O O Si O Si Si O O O O O Si O O Si Si Si Si Si O O O O O O Si Si O O O Si Si Si Si O O O O O O Si Si O O O O Hf O O Hf Hf O O Hf O O O O O Hf Hf O O Hf Hf O O Hf O O O O O Hf O O O Hf Hf Hf O O Hf O O O Hf O O O O O O O O Hf O Hf Hf Hf Hf O O O O O O O O Hf Hf Hf Hf O O O Al Al O O Al Al O O O O Al La La O O O O Al O O", "tags": "10011111001101001000000010101101100110010001010000011001001111001111100122122122222111111222112121112121222112121222112211221121211122121222111111111111111111111111", "positions_angstrom": [[5.714, 4.732, 9.907], [6.033, 1.217, 6.477], [3.886, 8.082, 8.793], [3.366, 4.713, 12.054], [1.227, 1.558, 12.069], [0.487, 7.004, 12.022], [10.265, 0.476, 9.975], [6.255, 3.166, 9.856], [4.447, 2.524, 8.204], [1.002, 2.716, 5.44], [3.292, 3.176, 12.585], [8.038, 2.893, 11.915], [8.086, 0.843, 8.163], [1.419, 7.929, 9.869], [3.244, 1.565, 8.733], [6.092, 9.52, 8.009], [1.9, 4.948, 11.451], [9.304, 9.105, 8.212], [6.905, 5.936, 6.206], [1.547, 9.244, 6.044], [5.449, 5.414, 8.456], [9.769, 4.477, 8.673], [0.288, 3.91, 7.573], [2.596, 6.413, 6.167], [6.608, 0.537, 12.549], [10.462, 9.365, 5.765], [7.946, 10.045, 10.433], [6.982, 0.121, 7.179], [3.679, 5.593, 13.348], [4.418, 4.872, 10.837], [2.14, 1.703, 6.055], [7.181, 5.162, 10.658], [4.699, 8.361, 11.897], [4.805, 9.402, 8.98], [7.857, 9.764, 6.111], [8.894, 3.324, 9.418], [3.09, 7.994, 11.858], [8.753, 5.523, 7.983], [1.642, 5.239, 5.569], [2.823, 1.836, 11.83], [5.622, 3.816, 6.304], [9.032, 7.354, 6.148], [8.516, 5.862, 6.419], [7.911, 10.183, 12.068], [4.952, 2.414, 6.653], [0.178, 0.418, 11.571], [9.152, 8.893, 6.576], [4.192, 6.049, 6.148], [2.104, 0.169, 5.503], [2.278, 7.878, 5.462], [9.487, 4.816, 5.558], [2.915, 1.968, 10.231], [0.943, 9.542, 11.911], [5.515, 5.344, 6.82], [2.284, 7.912, 8.544], [5.084, 9.334, 10.593], [2.138, 6.531, 7.722], [2.01, 1.713, 7.691], [8.936, 10.377, 9.196], [1.534, 8.117, 11.463], [0.376, 5.45, 11.495], [7.711, 3.543, 10.507], [3.814, 0.082, 8.571], [1.738, 9.137, 7.648], [10.413, 5.285, 9.942], [9.314, 0.537, 12.483], [5.663, 7.107, 11.963], [3.823, 0.752, 12.455], [5.174, 0.307, 13.3], [0.465, 4.179, 5.982], [3.65, 2.209, 5.706], [4.941, 9.2, 13.297], [7.314, 10.133, 23.494], [2.066, 3.122, 23.511], [7.754, 8.454, 19.401], [2.067, 10.127, 23.499], [4.51, 6.619, 23.56], [2.317, 8.509, 19.521], [5.939, 3.122, 22.019], [9.754, 3.126, 23.557], [7.314, 3.13, 23.487], [0.694, 10.128, 22.027], [9.756, 6.629, 23.551], [9.305, 1.324, 17.493], [1.283, 8.638, 17.847], [3.336, 0.043, 19.421], [6.186, 3.075, 19.687], [4.858, 3.423, 18.178], [7.846, 5.023, 19.517], [2.066, 6.629, 23.509], [4.51, 3.117, 23.555], [0.696, 3.129, 22.036], [1.998, 4.714, 19.316], [0.72, 4.248, 17.899], [10.079, 4.877, 21.741], [9.345, 0.753, 15.509], [2.103, 8.375, 21.547], [2.865, 3.979, 15.869], [6.194, 10.194, 19.759], [7.811, 1.978, 14.938], [7.351, 8.377, 21.542], [3.321, 5.766, 15.254], [10.077, 8.378, 21.735], [1.501, 6.639, 19.838], [2.106, 4.88, 21.554], [8.609, 8.378, 23.124], [3.358, 1.37, 23.132], [7.545, 1.347, 19.238], [3.87, 5.258, 18.403], [7.352, 4.885, 21.538], [4.706, 10.291, 17.991], [4.509, 10.12, 23.558], [8.784, 10.273, 19.599], [9.756, 10.128, 23.55], [8.606, 1.377, 23.121], [7.349, 1.378, 21.536], [10.391, 2.306, 14.652], [6.191, 6.665, 19.874], [10.078, 1.38, 21.737], [4.823, 1.37, 21.736], [4.032, 8.238, 18.526], [8.783, 6.696, 19.615], [4.828, 4.874, 21.744], [3.358, 8.369, 23.133], [0.894, 9.997, 19.966], [5.26, 6.749, 18.057], [8.606, 4.877, 23.124], [10.393, 10.108, 18.214], [5.94, 10.123, 22.025], [6.85, 5.294, 17.793], [8.773, 3.182, 19.174], [6.49, 8.423, 17.661], [2.102, 1.382, 21.547], [4.826, 8.371, 21.742], [6.509, 1.038, 17.487], [7.316, 6.628, 23.503], [0.868, 3.004, 20.026], [0.697, 6.628, 22.032], [5.945, 6.624, 22.03], [3.361, 4.87, 23.137], [8.88, 3.29, 13.672], [9.015, 8.637, 17.718], [2.25, 7.375, 15.53], [8.086, 9.768, 15.423], [1.955, 8.929, 16.236], [2.289, 1.536, 19.677], [0.615, 10.2, 15.965], [1.208, 1.418, 18.162], [10.424, 2.773, 18.463], [6.289, 1.872, 15.823], [7.64, 4.609, 14.452], [5.139, 1.082, 14.724], [5.916, 3.526, 16.329], [4.129, 1.729, 17.419], [7.839, 8.354, 16.379], [2.369, 1.797, 15.866], [7.618, 6.638, 12.952], [9.861, 4.79, 12.57], [7.605, 6.85, 15.548], [3.377, 9.956, 16.462], [3.291, 3.03, 19.461], [6.775, 5.219, 15.924], [8.076, 8.747, 12.702], [5.12, 6.13, 16.052]]}, "structure_after_r2SCAN": {"cell_angstrom": [10.5, 10.5, 29.0], "elements": "Si O O Si O O O O O O O O O O Si O O O O Si O Si O Si O O O Si O O Si O Si Si O O O O O Si O O Si Si Si Si Si O O O O O O Si Si O O O Si Si Si Si O O O O O O Si Si O O O O Hf O O Hf Hf O O Hf O O O O O Hf Hf O O Hf Hf O O Hf O O O O O Hf O O O Hf Hf Hf O O Hf O O O Hf O O O O O O O O Hf O Hf Hf Hf Hf O O O O O O O O Hf Hf Hf Hf O O O Al Al O O Al Al O O O O Al La La O O O O Al O O", "tags": "10011111001101001000000010101101100110010001010000011001001111001111100122122122222111111222112121112121222112121222112211221121211122121222111111111111111111111111", "positions_angstrom": [[5.7, 4.613, 9.85], [6.033, 1.217, 6.477], [3.886, 8.082, 8.793], [3.32, 4.478, 11.978], [1.24, 1.396, 12.09], [0.673, 6.825, 12.034], [10.274, 0.419, 10.001], [6.281, 3.061, 9.71], [4.447, 2.524, 8.204], [1.002, 2.716, 5.44], [3.322, 2.968, 12.614], [8.054, 2.698, 11.768], [8.086, 0.843, 8.163], [1.401, 7.917, 9.858], [3.244, 1.565, 8.733], [6.092, 9.52, 8.009], [1.837, 4.592, 11.366], [9.304, 9.105, 8.212], [6.905, 5.936, 6.206], [1.547, 9.244, 6.044], [5.449, 5.414, 8.456], [9.769, 4.477, 8.673], [0.288, 3.91, 7.573], [2.596, 6.413, 6.167], [6.575, 0.445, 12.455], [10.462, 9.365, 5.765], [7.924, 10.086, 10.382], [6.982, 0.121, 7.179], [3.537, 5.441, 13.222], [4.387, 4.622, 10.775], [2.14, 1.703, 6.055], [7.161, 5.019, 10.61], [4.731, 8.252, 11.804], [4.805, 9.402, 8.98], [7.857, 9.764, 6.111], [8.942, 3.281, 9.371], [3.118, 7.976, 11.806], [8.753, 5.523, 7.983], [1.642, 5.239, 5.569], [2.818, 1.669, 11.803], [5.622, 3.816, 6.304], [9.032, 7.354, 6.148], [8.516, 5.862, 6.419], [7.883, 10.11, 12.004], [4.952, 2.414, 6.653], [0.163, 0.291, 11.589], [9.152, 8.893, 6.576], [4.192, 6.049, 6.148], [2.104, 0.169, 5.503], [2.278, 7.878, 5.462], [9.487, 4.816, 5.558], [2.882, 1.934, 10.228], [0.869, 9.393, 11.944], [5.515, 5.344, 6.82], [2.284, 7.912, 8.544], [5.13, 9.299, 10.571], [2.138, 6.531, 7.722], [2.01, 1.713, 7.691], [8.944, 10.377, 9.18], [1.566, 8.033, 11.45], [0.415, 5.338, 11.425], [7.711, 3.419, 10.408], [3.814, 0.082, 8.571], [1.738, 9.137, 7.648], [10.434, 5.327, 9.882], [9.305, 0.419, 12.528], [5.608, 6.943, 11.75], [3.781, 0.517, 12.348], [5.159, 0.148, 13.194], [0.465, 4.179, 5.982], [3.65, 2.209, 5.706], [5.024, 9.034, 13.229], [7.158, 10.142, 23.082], [1.91, 3.131, 23.099], [7.613, 8.449, 19.019], [1.91, 10.136, 23.087], [4.354, 6.628, 23.148], [2.16, 8.524, 19.126], [5.782, 3.132, 21.608], [9.598, 3.135, 23.145], [7.158, 3.139, 23.075], [0.537, 10.137, 21.616], [9.599, 6.638, 23.139], [9.238, 1.299, 17.054], [1.113, 8.631, 17.471], [3.181, 0.023, 19.048], [6.015, 3.116, 19.244], [4.58, 3.448, 17.689], [7.709, 4.995, 19.122], [1.91, 6.638, 23.098], [4.354, 3.126, 23.143], [0.54, 3.138, 21.624], [1.798, 4.74, 18.899], [0.521, 4.278, 17.475], [9.923, 4.886, 21.33], [9.311, 0.652, 15.058], [1.946, 8.384, 21.136], [3.052, 3.821, 15.937], [6.025, 10.168, 19.392], [7.767, 1.93, 14.639], [7.194, 8.386, 21.131], [3.199, 5.624, 15.125], [9.921, 8.388, 21.324], [1.306, 6.65, 19.451], [1.949, 4.889, 21.143], [8.452, 8.387, 22.713], [3.202, 1.379, 22.721], [7.389, 1.387, 18.873], [3.66, 5.357, 18.044], [7.196, 4.894, 21.126], [4.614, 10.236, 17.664], [4.353, 10.129, 23.146], [8.623, 10.28, 19.207], [9.599, 10.137, 23.138], [8.449, 1.386, 22.71], [7.193, 1.387, 21.124], [10.374, 2.331, 14.444], [6.046, 6.68, 19.491], [9.922, 1.39, 21.326], [4.666, 1.38, 21.324], [3.887, 8.233, 18.171], [8.626, 6.682, 19.253], [4.672, 4.883, 21.333], [3.202, 8.378, 22.721], [0.737, 10.021, 19.565], [5.122, 6.758, 17.711], [8.45, 4.886, 22.713], [10.223, 10.1, 17.834], [5.784, 10.132, 21.613], [6.742, 5.35, 17.427], [8.629, 3.154, 18.741], [6.332, 8.436, 17.273], [1.946, 1.391, 21.136], [4.67, 8.38, 21.33], [6.448, 0.952, 17.145], [7.159, 6.638, 23.092], [0.687, 3.001, 19.597], [0.54, 6.637, 21.621], [5.788, 6.633, 21.618], [3.205, 4.88, 22.726], [8.846, 3.263, 13.501], [8.869, 8.611, 17.34], [2.14, 7.239, 15.322], [7.95, 9.76, 15.061], [1.837, 8.85, 15.884], [2.149, 1.529, 19.271], [0.542, 10.11, 15.507], [1.108, 1.402, 17.742], [10.285, 2.752, 17.999], [6.276, 1.825, 15.557], [7.565, 4.567, 14.2], [5.074, 0.991, 14.56], [5.89, 3.479, 16.012], [4.05, 1.633, 17.112], [7.69, 8.353, 16.009], [2.342, 1.627, 15.52], [7.618, 6.535, 12.732], [9.787, 4.754, 12.412], [7.474, 6.836, 15.205], [3.247, 9.888, 16.096], [3.105, 3.053, 19.051], [6.67, 5.199, 15.614], [8.1, 8.638, 12.501], [5.011, 6.082, 15.714]]}, "run_times": ["melt and quench of 2 cells with the learned potential PET-MAD, 64 runs (164 atoms): 3,128 to 5,920 s each on 4 vCPUs (AMD EPYC).", "r²SCAN relaxation, 128 runs (164 atoms): 128 to 1,549 s each on 16 vCPUs (AMD EPYC, Intel Xeon).", "HSE06 single point, 4 runs (164 atoms): 584 to 747 s each on 16 vCPUs (Intel Xeon)."]}